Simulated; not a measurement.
{"formula": "Na2Eu2Ti3O10", "space_group": "I4/mmm", "property": "optical response and colour of a metal", "method": {"name": "r²SCAN", "program": "dft", "known_error": "In our tests on 21 metals, its reflectance near 633 nm missed the measured one by 4 percentage points in the median, but by 19 to 28 in copper, TiN and AuAl₂, and in an earlier test by 38 in VN."}, "notes": ["The spectrum is that of independent particles, without local fields or spin–orbit coupling. The free electrons' damping isn't calculated, but taken as 0.1 eV. The transitions between bands are smeared by 0.1 eV, and their lifetimes, which would smooth peaks and dips, are left out.", "A reflectance is a flat surface's at normal incidence, and the colour is that of its mirror reflection in daylight. They and ε are means over polarisations. The film is free-standing and has that mean ε, and the sunlight is AM1.5G. The sphere is far smaller than the wavelength, and a value for a range is a mean over photon energy.", "These are the figures of the magnetic order that is given, and can change much with that order. The plasma energy and colour can be far off if the moments are false. r²SCAN misplaces the f levels of Eu, so the transitions from or to them are unreliable.", "The lowest plasmon is taken as the first energy at which ε₁ rises through zero with an ε₂ under 2, or under 5 if that zero is sharp. The strongest peak of energy loss can lie far higher. Over 8 eV ε₁ often grazes zero, so the plasmon can be many eV wide, and another zero could have counted. Its energy hasn't been tested against measurement.", "The remaining notes are on the crystal's structure and ground state.", "r²SCAN can make the volume of a compound of divalent Eu 5% too small. It also binds trivalent Eu too weakly, by about 0.6 eV for each Eu atom beyond its usual error, in our test against measurement.", "r²SCAN can choose the wrong magnetic order in a metal."], "caution": "The crystal's structure or ground state is in some doubt; see the notes after the results.", "values": {"unscreened_plasma_energy_of_free_electrons_eV": 0.75, "least_unscreened_plasma_energy_over_polarisations_eV": 0.05, "polarisation_of_plasmon_and_onset": "across c", "lowest_plasmon_eV": 12.56, "interband_onset_eV": null, "reflectance_percent": {"450 nm": 15, "550 nm": 12, "633 nm": 11, "650 nm": 11}, "permittivity_at_633_nm": {"ε1": 3.7, "ε2": 0.75}, "interband_ε2": {"0.5 eV": 7.8, "0.75 eV": 3.3, "1 eV": 1.3, "1.25 eV": 1.6, "1.5 eV": 2.1, "2 eV": 0.64, "3 eV": 0.28, "5 eV": 4.1}, "colour_CIELAB": {"L*": 41, "a*": 0, "b*": -7, "C*": 7}, "sunlight_absorbed_by_an_opaque_piece_percent": 86, "daylight_through_a_10_nm_film_percent": 94, "width_of_hyperbolic_range_eV": 0.0, "absorption_of_a_small_sphere_in_water_um2_per_um3": {"400 to 700 nm": 1.4, "700 to 1350 nm": 4.3}, "mean_interband_ε2_from_800_to_2500_nm": 2.8}, "structure": {"cell": {"a": 3.82, "c": 28.251}, "sites": [["Na", "4e", 0, 0, 0.2885], ["Eu", "4e", 0, 0, 0.4248], ["Ti", "2a", 0, 0, 0], ["Ti", "4e", 0, 0, 0.1463], ["O", "4c", 0, 0.5, 0], ["O", "4e", 0, 0, 0.0674], ["O", "4e", 0, 0, 0.208], ["O", "8g", 0, 0.5, 0.1317]], "relaxed_in": "r²SCAN", "starting_structure": "a calculated one from the Materials Project"}, "ground_state": {"method": "r²SCAN", "program": "dft", "energy_above_hull_meV_per_atom": 59, "magnetic_order": "ferromagnetic", "kind_of_order_is_decided_in_this_method": false}, "notes_on_the_results": {"notes": ["The free electrons' plasma energy is 0.75 eV (0.9 across c and 0.1 along c). The plasmon is given for light polarised across c, where the crystal conducts best. That polarisation's ε₁ first rises through zero at 0.53 eV, but with an ε₂ of 3.2 that is too damped to count as a plasmon. With such a loss a zero counts only if its width is under a fifth of its energy, and this one's width is 0.30 eV, which depends on the assumed damping. The lowest zero that is sharp, or has little loss, is the plasmon at 12.56 eV. By axis, the lowest plasmons are: none under 8 eV (a zero at 0.53 eV is too damped) across c and 7.33 eV (a zero at 0.83 eV is too damped) along c.", "Up to 8 eV, the mean ε₂ of the transitions between bands has local peaks of 2.3 at 1.4 eV, 5.9 at 5.6 eV and 5.6 at 7.1 eV. For light polarised across c, the ε₂ of the transitions between bands is already over 1 at 0.3 eV, the lowest energy that is looked at, so no onset is given. But it falls under 1 higher up. Counting only energies below 5 eV, it stays there longest from 1.67 eV, and that stretch ends at 3.68 eV. A clear window, in which it stays under 1 just above the plasmon, is looked for only where the plasmon lies under 5 eV.", "Between 0.5 and 5 eV, a small sphere of it in water absorbs with its most prominent peak at 0.84 eV, where its cross-section for each volume is 7.7 μm² per μm³ and ε is 0.08 + 3.4i for the polarisation that absorbs most. By 5 eV that cross-section has risen further, to 18. The sphere's plasmon needs ε₁ near −3.5 and a small ε₂.", "From 0.3 eV, the lowest energy that is looked at, to 0.53 eV, ε₁ is negative for one polarisation and positive for another, and that is the widest of several such stretches. But to count as hyperbolic it has to be larger in size than ε₂ in both, and no such range is 0.05 eV wide. Within that stretch it comes nearest at 0.36 eV, where ε is −3.3 + 9.1i across c and 13 + 9.8i along c.", "The remaining notes are on the crystal's structure and ground state.", "Its Eu has a moment of about 6 μB, which marks it as trivalent, or nearly so. The real trivalent ion has no moment in its ground state, since its orbital moment, which is left out here, cancels its spin. r²SCAN also puts its one empty majority-spin 4f level at or just above the Fermi level, which closes any real gap or makes it far too narrow.", "The magnetic order is undecided, since the lowest states are too close to rank with confidence.", "r²SCAN puts europium's filled 4f states too high, which often closes a gap, and then makes its magnetic order unreliable. In that functional the crystal's electrons nearly fill whole bands, so the real one may well be a semiconductor."]}, "run_times": {"this_property": ["r²SCAN single point with independent-particle optics (17 atoms, 484 k-points, 106 empty bands, spin-polarised): 13 min on 16 vCPUs (AMD EPYC)."]}}